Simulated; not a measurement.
{"formula": "AuTaS2", "space_group": "P-6m2", "property": "plasma frequency and Fermi velocity", "method": {"name": "r²SCAN", "program": "The DFT code and BoltzTraP2 26.3.1", "known_error": "In our tests on 28 metals, its plasma frequencies missed the measured ones by 13% in the median and were mostly too high, most of all in the magnets Fe and FeSn, at 1.7 and 2.6 times the measured."}, "notes": ["BoltzTraP2 interpolated the bands from 220 irreducible k-points. The sums over the Fermi surface are at 300 K, without spin–orbit coupling. The plasma frequency is Drude's, unscreened. All electrons are taken to have one mean free path λ, which isn't calculated. Correlations that make electrons heavier are left out."], "caution": "Some of these results are doubtful; see the notes after them.", "values": {"plasma_frequency_eV": 1.38, "rms_fermi_velocity_1e5_m_per_s": 3.87, "resistivity_times_mean_free_path_1e-16_ohm_m2": 104, "lowest_plasma_frequency_eV": 1.34, "highest_plasma_frequency_eV": 1.45, "resistivity_times_mean_free_path_along_best_axis_1e-16_ohm_m2": 103, "resistivity_times_mean_free_path_along_worst_axis_1e-16_ohm_m2": 104}, "structure": {"cell": {"a": 3.328, "c": 7.744}, "sites": [["Au", "1a", 0, 0, 0], ["Ta", "1d", "1/3", "2/3", 0.5], ["S", "2g", 0, 0, 0.301]], "relaxed_in": "r²SCAN", "starting_structure": "a calculated one, made by putting other elements into a structure from the Materials Project or the Crystallography Open Database and relaxing it with the learned potential PET-OMat"}, "ground_state": {"method": "r²SCAN", "program": "dft", "energy_above_hull_meV_per_atom": 2, "magnetic_order": "none"}, "notes_on_the_results": {"notes": ["The plasma frequency is 1.34 eV in the ab plane and 1.45 along c, with a root mean square of 1.38. On their own k-mesh, these sums have 0.090 states per eV and atom at the Fermi level.", "The resistivity times λ is 103 × 10⁻¹⁶ Ω m² in the ab plane and 104 along c, with a harmonic mean of 104.", "In this method it has few carriers, whose number rests on a slight overlap of the bands, so these figures are only rough."]}, "run_times": {"this_property": ["r²SCAN single point with band energies, 3 runs (4 atoms, 720 k-points): from 12 s (bands at 96 k-points) to 15 s (bands at 320 k-points) on 4 vCPUs (AMD EPYC), summing to 40 s.", "BoltzTraP2, band interpolation and Boltzmann transport, 2 runs (4 atoms, 2 bands): 4 s (96 irreducible k-points) and 5 s (220 irreducible k-points) on 4 vCPUs (AMD EPYC).", "Together these used 3.3 vCPU-minutes."]}}